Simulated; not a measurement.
{"reaction": "[B(OH)₃] + C₆H₈O₇ ⇌ [B(C₆H₆O₇)(OH)(H₂O)] + H₂O", "what": "Exchange of hydroxide, oxide or water for C₆H₈O₇, to give B(III) with 1 × citrate, at a net charge of 0", "ligand": {"name": "citrate", "as_a_neutral_molecule": "C₆H₈O₇", "SMILES_without_its_movable_protons,_and_with_its_donors_numbered": "[O-:1]C(CC([O-:4])=[O:5])(CC([O-:6])=[O:7])C([O-:2])=[O:3]"}, "about": "An equilibrium in water at 25 °C and infinite dilution, of the sort that decides what wet etches, cleans and polishes dissolve and keep in solution. A complex here has one central atom, and is given in its lowest form found, with whatever number of bound waters that has. Ions and ligands are crossed to fill series, so many of these species would really precipitate, polymerise or react further, or form too slowly to be seen, and none of that is considered.", "series": ["Exchange of hydroxide, oxide or water for C₆H₈O₇, to give M(III) with 1 × citrate, at a net charge of 0", "Exchange of hydroxide, oxide or water for L, with a charge of 0, to give B(III) with 1 × L, at a net charge of 0", "Exchange of hydroxide, oxide or water for C₆H₈O₇, to give B(III) with n × citrate, at a net charge of 0", "Exchange of hydroxide, oxide or water for C₆H₈O₇, to give B(III) with 1 × citrate, at a net charge of q"], "method": {"solvent": "There are two models of the water, both inside a continuum. The fuller one gives each solute 12 explicit outer waters, beyond any that are bound to its centre. The other has no outer waters. The continuum has no hydrogen bonds, and hydrates small or highly charged ions too weakly, so without outer waters a reaction that neutralises charge is often too favourable by many powers of ten.", "structures": "The learned potential OrbMol-v2, with a cheap continuum and corrections from DFT, searched the number of bound waters, the donors, the protons' places, the shape and the conformation. The lowest forms were then relaxed in B3LYP-D4 by PySCF, in C-PCM water with SMD's radii, with def2-SVP on H to F, def2-TZVP on heavier atoms (less the main groups' f functions), and diffuse functions on N, chalcogens and halogens. They were ranked by their free energy in ωB97M-V, the main method, less 8 kJ/mol for each bound water, which is our estimate of its gain from outer waters. The lowest was given outer waters, as were any close second and any likely form with one or two more bound waters, which may last only among outer ones. The lowest of those was then taken, by that method and the potential's vibrations, or by DFT's own where those were in doubt. It's used in every method. The model with no outer waters uses the form from which that cluster was begun, which needn't be its own lowest. Except under its clusters, a species is described below as it is with no outer waters.", "outer_waters": "The learned potential searched about 250 arrangements of the outer waters on that form, and B3LYP-D4 relaxed the whole of the likeliest cluster in which the solute keeps its protons and ligands. Its vibrations are from one-sided differences of DFT's forces, less the potential's estimate of their anharmonic error. A solute X has the chemical potential of X(H₂O)₁₂, less that of (H₂O)₁₂ at a twelfth of the liquid's concentration. One minimum so stands for the liquid's many arrangements. Bound waters may come off as it relaxes, which leaves more than 12 outer ones, and those further ones are subtracted at water's own chemical potential. The solute's conformation isn't searched again among the waters, so it may keep an inner hydrogen bond that they would really open. A free ligand, or an ion with only water's ligands, usually has the mean of two or three independent searches. Any CCSD(T) value with outer waters is ωB97M-V's, plus what CCSD(T) changes in the reaction without them, in which each proton is for this counted as H₃O⁺ less H₂O. There is none if a species has another form among the waters.", "free_energies": "All methods share the terms for nuclear motion: a rigid rotor with B3LYP-D4's unscaled harmonic vibrations, from differences of its forces, with Grimme's free-rotor entropy for modes under about 100 cm⁻¹. Small imaginary wavenumbers, which waters' nearly free turns often give, count as real. The terms include the spin's multiplicity and the symmetry number, which for a complex and its clusters is that of its donors on the nearest ideal polyhedron, halved if it's chiral and its ligand isn't. A linear complex has the whole molecule's, if that is larger. Other forms, conformers and orbital degeneracy aren't counted. Solutes are at 1 mol/L, and water is the pure liquid.", "open_forms": "Where one of the free ligand's lowest forms was closed by a hydrogen bond from an acidic OH, its open conformers were searched too, and the lowest was also given outer waters, unless it lay far higher.", "energies": "Final energies are single points by PySCF, in the def2-TZVPD basis with density fitting, in SMD's continuum of water at 25 °C, with SMD18's radii for Br and I and at least 2 Å for each metal. Elements past Kr have def2's scalar-relativistic core potentials, and there is no other relativity, no spin–orbit coupling and no counterpoise correction. The second continuum is C-PCM, with 1.2 times the van der Waals radii (1.32 Å for H, and at least 2.4 Å for metals) and no surface tensions. The values in a vacuum are on the same structures. There most ions with two or more negative charges don't bind their last electrons, which only the basis holds in. CCSD(T) is a composite estimate of its basis limit in a vacuum, with ωB97M-V's solvation energy added: Hartree–Fock in quadruple zeta, MP2's correlation extrapolated from triple and quadruple zeta (both by PySCF), and Psi4's DLPNO-CCSD(T) less its local MP2 in triple zeta, with its normal cut-offs, but for a tight one on pairs and looser ones on triples. The bases are jun-cc-pV(n+d)Z for H, B to F and Al to Cl, cc-pwCVnZ for the d block, and aug-cc-pwCVnZ less its highest diffuse shell for the heavier p block, with core potentials from Cu on. The d block's outer cores and the heavier p block's d shells are correlated, and other cores are frozen. On 14 small reactions of ours, the local approximation was 0.014 eV (0.6% of their mean size) from canonical CCSD(T) on average, and at most 0.04 eV (3%), and bound every complex a little too weakly.", "water": "With outer waters, a water molecule's chemical potential is the step from (H₂O)₁₂ to (H₂O)₁₃, by the means of about 16 searches of each. Without them, it's that of one molecule in the continuum, at 55.34 mol/L.", "properties": "Charges, spins and Wiberg's bond orders are of ωB97M-V's orbitals in SMD, in intrinsic atomic orbitals that are built on the free atoms' Hartree–Fock orbitals. The frontier levels are that calculation's too, where the lowest empty one is often a diffuse state, and the dipole is about the centre of mass.", "tests": "Of 464 species that were searched again with twice the starts, 13 came out over 14 kJ/mol lower with outer waters, which is 2.5 powers of ten in a constant, and 13 as much higher. The largest fall was 25 kJ/mol. Of 925 searches of outer waters on ions that had several, 1 ended over 25 kJ/mol above their middle one, or the lower of two. Such a stray is left out, but wouldn't be noticed in a complex with a ligand, which nearly always has only one. In 189 reactions with no outer waters, ωB97M-V/def2-QZVPPD was 2.9 kJ/mol from the main method on average (4.2% of their free energies' mean size). In 189 reactions with no outer waters, ωB97M-V by Psi4 was 0.9 kJ/mol from the main method on average (1.3% of their free energies' mean size).", "runs": "The runs below include those on rival forms, whose warnings needn't apply to the forms that are used."}, "free_energy's_parts_kJ_per_mol": {"ωB97M-V energy in a vacuum": 35.7, "ωB97M-V SMD solvation": -33.4, "B3LYP-D4 nuclear motion, with spin and symmetry": 17.5, "total with no outer waters": 19.8, "ωB97M-V change to the model with outer waters": -23.6, "total with 12 outer waters": -3.8}, "species": [{"species": "[B(OH)₃]", "spin": "singlet", "coordination_number": 3, "shape": "trigonal planar", "bonds_to_the_centre": [{"donor": "OH", "B3LYP-D4_lengths_Å": [1.371, 1.371, 1.371], "ωB97M-V_bond_orders": [0.99, 0.99, 0.99]}], "ωB97M-V_charges_e": {"B": 1.02, "OH, on average": -0.34}, "most_positive_proton": {"on": "O", "ωB97M-V_charge_e": 0.425, "B3LYP-D4_bond_length_Å": 0.969}, "ωB97M-V_levels_eV": {"highest filled": -11.843, "lowest empty": 0.612}, "ωB97M-V_dipole_D": 0.02, "ωB97M-V_SMD_solvation_energy_kJ_per_mol": -45.9, "CCSD_T1_diagnostic": 0.0114, "B3LYP-D4_zero_point_energy_kJ_per_mol": 124.5, "B3LYP-D4_symmetric_stretch_of_the_bonds_to_the_centre_cm⁻¹": 874, "symmetry_number": 6, "searched": {"relaxations by the learned potential": 264, "constitutions ranked by DFT": 4, "forms that DFT began to relax": 2}, "its_clusters_with_outer_waters": [{"hydrogen_bonds_given_to_the_outer_waters": 3, "hydrogen_bonds_taken_from_them": 3, "ωB97M-V_charge_on_them_e": 0.08, "B3LYP-D4_bonds_to_the_centre_Å": {"OH": [1.368, 1.369, 1.375]}, "ωB97M-V_chemical_potential_less_that_with_no_outer_waters_kJ_per_mol": 17.7}, {"hydrogen_bonds_given_to_the_outer_waters": 3, "hydrogen_bonds_taken_from_them": 3, "ωB97M-V_charge_on_them_e": 0.08, "B3LYP-D4_bonds_to_the_centre_Å": {"OH": [1.372, 1.372, 1.373]}, "ωB97M-V_chemical_potential_less_that_with_no_outer_waters_kJ_per_mol": 13.8}, {"hydrogen_bonds_given_to_the_outer_waters": 3, "hydrogen_bonds_taken_from_them": 3, "ωB97M-V_charge_on_them_e": 0.09, "B3LYP-D4_bonds_to_the_centre_Å": {"OH": [1.368, 1.373, 1.374]}, "ωB97M-V_chemical_potential_less_that_with_no_outer_waters_kJ_per_mol": 15.5}]}, {"species": "C₆H₈O₇", "spin": "singlet", "the_ligands'_movable_protons_are_on": {"alcohol O": 1, "carboxyl O (like atom 4)": 2, "carboxyl O (like atom 2)": 1}, "most_positive_proton": {"on": "O", "ωB97M-V_charge_e": 0.437, "B3LYP-D4_bond_length_Å": 0.977}, "ωB97M-V_most_negative_donor's_charge_e": -0.63, "ωB97M-V_levels_eV": {"highest filled": -10.718, "lowest empty": 0.805}, "ωB97M-V_dipole_D": 6.27, "ωB97M-V_SMD_solvation_energy_kJ_per_mol": -93.7, "CCSD_T1_diagnostic": 0.0152, "B3LYP-D4_zero_point_energy_kJ_per_mol": 398.0, "symmetry_number": 1, "searched": {"relaxations by the learned potential": 528, "constitutions ranked by DFT": 5, "forms that DFT began to relax": 12}, "other_forms": [{"form": "C₆H₈O₇", "spin": "singlet", "the_ligands'_movable_protons_are_on": {"alcohol O": 1, "carboxyl O (like atom 4)": 2, "carboxyl O (like atom 2)": 1}, "conformation": "closed by a hydrogen bond from an acidic OH to another of its oxygens"}], "forms_compared_with_outer_waters": {"about": "Each is from its own search, and as DFT left it. Their free energies are by ωB97M-V and the learned potential's vibrations, and are unsure by about 10 kJ/mol. ", "forms": [{"form": "C₆H₈O₇", "spin": "singlet", "the_ligands'_movable_protons_are_on": {"alcohol O": 1, "carboxyl O (like atom 4)": 2, "carboxyl O (like atom 2)": 1}, "free_energy_kJ_per_mol": 0}, {"form": "C₆H₈O₇", "spin": "singlet", "the_ligands'_movable_protons_are_on": {"alcohol O": 1, "carboxyl O (like atom 4)": 2, "carboxyl O (like atom 2)": 1}, "conformation": "closed by a hydrogen bond from an acidic OH to another of its oxygens", "free_energy_kJ_per_mol": 3}]}, "its_clusters_with_outer_waters": [{"hydrogen_bonds_given_to_the_outer_waters": 3, "hydrogen_bonds_taken_from_them": 6, "ωB97M-V_charge_on_them_e": 0.13, "ωB97M-V_chemical_potential_less_that_with_no_outer_waters_kJ_per_mol": -11.0}, {"hydrogen_bonds_given_to_the_outer_waters": 3, "hydrogen_bonds_taken_from_them": 5, "ωB97M-V_charge_on_them_e": 0.15, "ωB97M-V_chemical_potential_less_that_with_no_outer_waters_kJ_per_mol": -15.3}, {"hydrogen_bonds_given_to_the_outer_waters": 3, "hydrogen_bonds_taken_from_them": 6, "ωB97M-V_charge_on_them_e": 0.14, "ωB97M-V_chemical_potential_less_that_with_no_outer_waters_kJ_per_mol": -0.6}]}, {"species": "[B(C₆H₆O₇)(OH)(H₂O)]", "spin": "singlet", "coordination_number": 4, "shape": "tetrahedral", "bonds_to_the_centre": [{"donor": "alcohol O of C₆H₆O₇", "B3LYP-D4_lengths_Å": [1.454], "ωB97M-V_bond_orders": [0.77]}, {"donor": "carboxyl O (like atom 2) of C₆H₆O₇", "B3LYP-D4_lengths_Å": [1.487], "ωB97M-V_bond_orders": [0.7]}, {"donor": "OH", "B3LYP-D4_lengths_Å": [1.399], "ωB97M-V_bond_orders": [0.94]}, {"donor": "H₂O", "B3LYP-D4_lengths_Å": [1.583], "ωB97M-V_bond_orders": [0.55]}], "ωB97M-V_charges_e": {"B": 0.93, "C₆H₆O₇": -0.86, "OH": -0.35, "H₂O": 0.28}, "the_ligands'_movable_protons_are_on": {"carboxyl O (like atom 4)": 2}, "most_positive_proton": {"on": "O", "ωB97M-V_charge_e": 0.454, "B3LYP-D4_bond_length_Å": 0.974}, "ωB97M-V_levels_eV": {"highest filled": -10.483, "lowest empty": 0.648}, "ωB97M-V_dipole_D": 10.62, "ωB97M-V_SMD_solvation_energy_kJ_per_mol": -142.1, "CCSD_T1_diagnostic": 0.0148, "B3LYP-D4_zero_point_energy_kJ_per_mol": 463.7, "symmetry_number": 0.5, "searched": {"relaxations by the learned potential": 308, "constitutions ranked by DFT": 22, "forms that DFT began to relax": 9}, "other_forms": [{"form": "[B(C₆H₆O₇)(OH)]", "spin": "singlet", "shape": "trigonal planar", "donors": {"alcohol O of C₆H₆O₇": 1, "carboxyl O (like atom 2) of C₆H₆O₇": 1, "OH": 1}, "the_ligands'_movable_protons_are_on": {"carboxyl O (like atom 4)": 2}}], "B3LYP-D4_harmonic_wavenumbers_cm⁻¹": "16i 48 60 72 90 111 115 164 190 225 263 277 297 347 364 373 406 448 482 489 535 565 586 593 632 641 670 713 730 770 794 832 842 876 893 916 935 946 963 1056 1059 1091 1120 1151 1187 1238 1268 1284 1289 1316 1323 1362 1375 1409 1416 1438 1609 1725 1758 1785 3060 3066 3085 3122 3159 3263 3684 3735 3827", "B3LYP-D4_atoms_Å": "B 0.000 0.000 0.000; O 0.322 1.134 0.850; C 0.772 2.236 0.070; C -0.074 3.491 0.302; C -1.546 3.416 -0.018; O -2.187 2.419 -0.329; O -2.122 4.606 0.077; C 2.256 2.527 0.396; C 2.570 2.703 1.871; O 1.953 1.886 2.719; O 3.387 3.509 2.279; C 0.699 1.718 -1.379; O 0.346 0.447 -1.375; O 0.954 2.363 -2.375; H 0.345 4.327 -0.277; H 0.003 3.789 1.361; H 2.602 3.416 -0.145; H 2.864 1.669 0.062; O 0.526 -1.251 0.341; O -1.579 -0.105 -0.064; H -3.079 4.533 -0.109; H 1.283 1.340 2.223; H 0.749 -1.322 1.279; H -1.947 0.829 -0.141; H -1.974 -0.527 0.720", "forms_compared_with_outer_waters": {"about": "Each is from its own search, and as DFT left it. Their free energies are by ωB97M-V and the learned potential's vibrations, and are unsure by about 10 kJ/mol. ", "forms": [{"form": "[B(C₆H₆O₇)(OH)(H₂O)]", "spin": "singlet", "shape": "tetrahedral", "donors": {"alcohol O of C₆H₆O₇": 1, "carboxyl O (like atom 2) of C₆H₆O₇": 1, "OH": 1, "H₂O": 1}, "the_ligands'_movable_protons_are_on": {"carboxyl O (like atom 4)": 2}, "free_energy_kJ_per_mol": 0}, {"form": "[B(C₆H₆O₇)(OH)]", "spin": "singlet", "shape": "trigonal planar", "donors": {"alcohol O of C₆H₆O₇": 1, "carboxyl O (like atom 2) of C₆H₆O₇": 1, "OH": 1}, "the_ligands'_movable_protons_are_on": {"carboxyl O (like atom 4)": 2}, "free_energy_kJ_per_mol": 5}]}, "its_clusters_with_outer_waters": [{"hydrogen_bonds_given_to_the_outer_waters": 4, "hydrogen_bonds_taken_from_them": 5, "ωB97M-V_charge_on_them_e": 0.23, "B3LYP-D4_bonds_to_the_centre_Å": {"alcohol O of C₆H₆O₇": [1.463], "carboxyl O (like atom 2) of C₆H₆O₇": [1.517], "OH": [1.413], "H₂O": [1.516]}, "ωB97M-V_chemical_potential_less_that_with_no_outer_waters_kJ_per_mol": -26.0}], "the_first_cluster's_B3LYP-D4_atoms_Å": "B 0.000 0.000 0.000; O 0.278 1.326 0.554; C 1.122 2.083 -0.290; C 0.480 3.417 -0.686; C -0.959 3.341 -1.135; O -1.484 2.355 -1.652; O -1.608 4.466 -0.938; C 2.505 2.309 0.382; C 2.423 3.106 1.666; O 2.314 2.446 2.803; O 2.457 4.331 1.681; C 1.384 1.148 -1.487; O 0.867 -0.033 -1.244; O 2.017 1.440 -2.485; H 1.058 3.869 -1.509; H 0.532 4.122 0.152; H 3.144 2.867 -0.315; H 2.958 1.329 0.580; O 0.204 -1.071 0.898; O -1.409 -0.079 -0.554; H -2.614 4.382 -1.142; H 2.171 1.444 2.740; H 0.818 -0.800 1.619; H -1.610 0.761 -1.038; H -2.234 -0.354 0.059; O -4.012 1.438 2.216; H -3.055 1.707 2.308; H -4.319 1.253 3.117; O -0.432 0.867 4.429; H -0.865 1.409 3.723; H -1.070 0.139 4.627; O 0.478 5.424 3.463; H 0.475 4.724 4.152; H 1.214 5.156 2.876; O -1.732 -2.368 2.295; H -0.987 -1.965 1.777; H -1.664 -3.327 2.170; O 1.653 -0.051 3.017; H 2.253 -0.588 3.557; H 0.885 0.197 3.611; O -4.159 4.357 -1.161; H -4.362 4.239 -0.192; H -4.489 3.555 -1.595; O -3.373 -0.792 0.800; H -3.683 -0.031 1.355; H -2.965 -1.441 1.421; O 0.948 3.233 5.213; H 0.354 2.456 5.179; H 1.602 3.028 4.518; O -1.488 2.278 2.355; H -0.863 1.984 1.649; H -1.575 3.256 2.250; O -4.470 4.142 1.520; H -4.431 3.190 1.763; H -3.603 4.495 1.807; O -1.762 4.987 1.974; H -0.956 5.234 2.499; H -1.510 5.058 1.037; O -2.190 -1.219 4.749; H -1.961 -1.834 5.461; H -2.008 -1.711 3.912"}], "run_times": ["a search by a learned potential (OrbMol-v2, with a cheap continuum), with single points by B3LYP-D4 in C-PCM water in PySCF, 2 runs (3 to 7 atoms): 18 to 67 s each on 8 vCPUs (AMD EPYC).", "relaxation of the likeliest forms by B3LYP-D4 in C-PCM water, in PySCF, 2 runs (3 to 7 atoms): 17 to 40 s each on 4 vCPUs (AMD EPYC).", "a search by a learned potential (OrbMol-v2, with a cheap continuum), with single points and forces by B3LYP-D4 in C-PCM water in PySCF (10 atoms): 71 s on 8 vCPUs (AMD EPYC).", "vibrations by B3LYP-D4 in C-PCM water, in PySCF, 2 runs (3 to 7 atoms): 5 to 39 s each on 4 vCPUs (AMD EPYC).", "def2-TZVPD single points in PySCF, in four functionals in SMD water, and in ωB97M-V also in C-PCM and a vacuum, 12 runs (3 to 22 atoms): 11 to 1,137 s each on 4 vCPUs (AMD EPYC, Intel Xeon).", "a search for forms with more bound waters by a learned potential (OrbMol-v2, with a cheap continuum), with single points by B3LYP-D4 in C-PCM water in PySCF (10 atoms): 23 s on 8 vCPUs (AMD EPYC).", "a search of outer waters by a learned potential (OrbMol-v2, with a cheap continuum), 11 runs (43 to 61 atoms): 538 to 1,958 s each on 32 vCPUs (AMD EPYC, Intel Xeon).", "relaxation with outer waters by B3LYP-D4 in C-PCM water, in PySCF, 10 runs (43 to 58 atoms): 279 to 1,266 s each on 16 vCPUs (AMD EPYC, Intel Xeon).", "vibrations with outer waters by B3LYP-D4 in C-PCM water, in PySCF, 15 runs (43 to 61 atoms): 958 to 2,927 s each on 32 vCPUs (AMD EPYC, Intel Xeon).", "def2-TZVPD single points in PySCF, in three functionals in SMD water, 3 runs (43 atoms): 969 to 1,005 s each on 8 vCPUs (AMD EPYC, Intel Xeon).", "a search by a learned potential (OrbMol-v2, with a cheap continuum), with single points by B3LYP-D4 in C-PCM water in PySCF (21 atoms): 308 s on 16 vCPUs (AMD EPYC).", "relaxation of the likeliest forms by B3LYP-D4 in C-PCM water, in PySCF, 3 runs (21 to 25 atoms): 449 to 577 s each on 8 vCPUs (AMD EPYC).", "a search by a learned potential (OrbMol-v2, with a cheap continuum), with single points and forces by B3LYP-D4 in C-PCM water in PySCF, 2 runs (21 to 28 atoms): 368 to 688 s each on 16 vCPUs (AMD EPYC).", "vibrations by B3LYP-D4 in C-PCM water, in PySCF, 4 runs (21 to 25 atoms): 385 to 733 s each on 16 vCPUs (AMD EPYC).", "def2-TZVPD single points in PySCF, in three functionals in SMD water, 8 runs (57 to 61 atoms): 830 to 1,323 s each on 32 vCPUs (AMD EPYC, Intel Xeon).", "def2-TZVPD single points in PySCF, in four functionals in SMD water, and in ωB97M-V also in C-PCM and a vacuum, 2 runs (25 atoms): 615 to 685 s each on 8 vCPUs (AMD EPYC).", "relaxation with outer waters by B3LYP-D4 in C-PCM water, in PySCF (61 atoms): 531 s on 32 vCPUs (AMD EPYC)."]}